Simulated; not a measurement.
{"formula": "Ti3Te4", "space_group": "C2/m", "property": "relaxed structure and formation energy", "method": {"name": "r²SCAN+rVV10", "program": "dft", "known_error": "On compounds with a large volume per atom in our tests, it missed measured formation enthalpies by 0.06 eV per atom and volumes by 1.7% on average. Its competing phases and elements may have used any of our builds. Put on one zero, their energies agreed within 0.13 meV per atom in nine of ten, but about one magnetic run in fifty ended in another state."}, "notes": ["A learned potential took the relaxation's first steps, and DFT finished it. No distortion of lower symmetry was looked for, except any that an order of spins or orbitals brings, so the crystal may be unstable against one.", "The values with spin–orbit coupling rest on a further run, with no atom moved and the spins started along c. All the others leave it out.", "The hull is built from a list of measured and predicted phases of these elements, in the same method. Most of those were relaxed by a learned potential and then loosely by DFT, which in a few left the potential's cell as it was.", "In our tests the cohesive energies of 22 transition metals missed by 0.4 eV per atom on average, and a compound carries its elements' errors in proportion.", "The states at the Fermi level are averaged over about 0.1 eV.", "A label such as Ti1 counts that element's sites, in the structure's order.", "The formation energy is relative to ω-Ti (lower in r²SCAN+rVV10 than its usual form) and trigonal Te.", "r²SCAN+rVV10 can give a metal moments that are too large, or that the real one lacks, and can choose the wrong order."], "values": {"formation_energy_eV_per_atom": -0.876, "energy_above_hull_meV_per_atom": 0, "cohesive_energy_eV_per_atom": 4.41, "band_gap_eV": 0.0, "states_at_fermi_level_per_eV_per_atom": 0.55, "unenhanced_sommerfeld_coefficient_mJ_per_K2_per_mol_of_atoms": 1.29, "density_g_per_cm3": 6.3, "volume_Å3_per_atom": 24.62, "magnetic_order": "ferrimagnetic", "kind_of_order_is_decided_in_this_method": true, "net_moment_μB_per_formula_unit": 0.32, "formation_energy_with_spin_orbit_eV_per_atom": -0.867, "band_gap_with_spin_orbit_eV": 0.0, "dimensions_of_bonding": 3, "is_polar": false, "nearest_neighbours_Å": {"Ti–Te": 2.72}, "neighbours": {"Ti1": "6 Te (2 at 2.79 and 4 at 2.84 Å) and 2 Ti at 3.23 Å [TiTe₆ octahedron, angles 85 to 95°]", "Ti2": "6 Te at 2.72 to 3.00 Å and 3 Ti (1 at 3.23 and 2 at 3.42 Å) [TiTe₆ octahedron, uneven bonds, angles 77 to 103°]", "Te1": "4 Ti (1 at 2.72, 2 at 2.75 and 1 at 2.79 Å)", "Te2": "5 Ti (2 at 2.84, 2 at 2.86 and 1 at 3.00 Å)"}, "lowest_mixture_of_other_formulas": [{"formula": "Ti2Te3", "space_group": "R-3", "share_of_atoms": 0.816, "formation_energy_eV_per_atom": -0.865, "structure_is_from": "the Materials Project"}, {"formula": "Ti5Te4", "space_group": "I4/m", "share_of_atoms": 0.184, "formation_energy_eV_per_atom": -0.797, "structure_is_from": "the Materials Project"}], "energy_above_that_mixture_meV_per_atom": -23}, "structure": {"cell": {"a": 14.501, "b": 3.855, "c": 6.981, "beta": 117.95}, "sites": [["Ti", "2a", 0, 0, 0], ["Ti", "4i", 0.2505, 0, 0.298], ["Te", "4i", 0.1091, 0, 0.4516], ["Te", "4i", 0.3635, 0, 0.0312]], "relaxed_in": "r²SCAN+rVV10", "before_relaxation": {"source": "a calculated one from the Materials Project", "space_group": "C2/m", "cell": {"a": 14.577, "b": 3.883, "c": 7.049, "beta": 118.46}, "sites": [["Ti", "2a", 0, 0, 0], ["Ti", "4i", 0.2493, 0, 0.2961], ["Te", "4i", 0.1099, 0, 0.4517], ["Te", "4i", 0.3646, 0, 0.0334]]}}, "notes_on_the_results": {"notes": ["Through its 6 Te, Ti1 shares faces with 2 Ti, edges with 2 Ti, and corners with 12 Ti (Ti–Te–Ti 124 to 130°). Through its 6 Te, Ti2 shares a face with 1 Ti, edges with 6 Ti, and corners with 6 Ti (Ti–Te–Ti 124 to 130°).", "Another structure of this formula, one built by analogy with a form of Ti₃Se₄, in space group P6_3/m, lies 13 meV per atom above the crystal.", "The relaxed crystal is itself among the listed phases, one from the Materials Project, and the Materials Project or the COD lists a sample in its space group."]}, "run_times": {"relaxation_and_ground_state": ["r²SCAN+rVV10 single point (7 atoms, 48 k-points, spin-polarised): 3.8 min on 4 vCPUs (Intel Xeon).", "r²SCAN+rVV10 single point, 3 runs (spin-polarised, light settings): from 54 s (7 atoms, 240 k-points) to 4.0 min (14 atoms, 180 k-points) on 16 vCPUs (AMD EPYC), summing to 7.2 min.", "r²SCAN+rVV10 relaxation, 3 runs (spin-polarised): from 45 s (7 atoms, 240 k-points, 9 steps) to 46 s (14 atoms, 135 k-points, 11 steps) on 16 vCPUs (AMD EPYC), summing to 2.3 min.", "r²SCAN+rVV10 single point (7 atoms, 240 k-points, light settings): 10 s on 4 vCPUs (AMD EPYC).", "r²SCAN+rVV10 single point, 16 runs (spin-polarised): from 11 s (7 atoms, 240 k-points, light settings) to 42 s (7 atoms, 640 k-points) on 16 vCPUs (AMD EPYC), summing to 5.3 min.", "r²SCAN+rVV10 single point with band energies (7 atoms, 640 k-points, bands at 372 k-points, spin-polarised): 40 s on 16 vCPUs (AMD EPYC).", "r²SCAN+rVV10 single point with density of states (7 atoms, 135 k-points, 1,080-point k-mesh for the density of states, spin-polarised): 14 s on 16 vCPUs (AMD EPYC).", "r²SCAN+rVV10+SOC single point with density of states (7 atoms, 135 k-points, 1,080-point k-mesh for the density of states): 6.5 min on 16 vCPUs (AMD EPYC).", "Together these used 6.2 vCPU-hours."]}}